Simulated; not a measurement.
{"formula": "BaCr(PO4)2", "space_group": "C2/m", "property": "magnetic ground state among collinear orders", "method": {"name": "r²SCAN", "program": "dft", "known_error": "On insulators without a U in our tests, it told rightly whether a magnet has a net moment or is an antiferromagnet in 124 of 135, missed measured ordered moments by 0.4 μB on average, and gave an order to 9 of 22 that really have none. Its competing phases and elements may have used any of our builds. Put on one zero, their energies agreed within 0.13 meV per atom in nine of ten, but about one magnetic run in fifty ended in another state."}, "notes": ["The moments are spins alone, and a site's is that within a sphere whose radius is about 0.4 of its atom's shortest bond.", "A label such as O1 counts that element's sites, in the structure's order."], "caution": "Some of these results are doubtful; see the notes after them.", "values": {"magnetic_order": "antiferromagnetic", "kind_of_order_is_decided_in_this_method": false, "net_moment_μB_per_formula_unit": 0.0, "site_moments_μB": {"Cr": [1.7, -1.7], "O1": [0.04, -0.04]}, "list_of_orders": [{"order": "spins opposed in none of the Cr–Cr pairs at 4.75 Å and all at 7.74 Å", "energy_meV_per_magnetic_atom": -0.1}, {"order": "parallel spins", "energy_meV_per_magnetic_atom": 0}, {"order": "the ground state's order (spins opposed in half of the Cr–Cr pairs at 4.75 Å and all at 7.74 Å)", "energy_meV_per_magnetic_atom": 1.0}, {"order": "spins opposed in half of the Cr–Cr pairs at 4.75 Å and none at 7.74 Å", "energy_meV_per_magnetic_atom": 1.1}, {"order": "spins opposed in all of the Cr–Cr pairs at 4.75 Å and all at 7.74 Å", "energy_meV_per_magnetic_atom": 15.5}]}, "structure": {"cell": {"a": 7.972, "b": 5.168, "c": 7.735, "beta": 95.6}, "sites": [["Ba", "2a", 0, 0, 0], ["Cr", "2c", 0, 0, 0.5], ["P", "4i", 0.3726, 0, 0.7007], ["O", "4i", 0.2296, 0, 0.5506], ["O", "4i", 0.3167, 0, 0.8822], ["O", "8j", 0.0195, 0.2556, 0.3206]], "relaxed_in": "r²SCAN", "starting_structure": "a calculated one, made by putting other elements into a structure from the Materials Project or the Crystallography Open Database and relaxing it with the learned potential PET-OMat"}, "ground_state": {"method": "r²SCAN", "program": "dft", "energy_above_hull_meV_per_atom": 0}, "notes_on_the_results": {"notes": ["By their coarse meshes of k-points, the list's energies can be several meV off.", "In r²SCAN+U the crystal comes out ferromagnetic instead.", "The magnetic order is undecided, since the lowest states are too close to rank with confidence. One of them has a net moment of 2.0 μB per formula unit, and the values are for another. Spins are opposed in half of the Cr–Cr pairs at 4.75 Å and in all at 5.17 Å. The spins form alternating (1 1 −1) layers, 3.9 Å apart.", "This is the lowest state found from 12 collinear starts. The list's distances and energies, per Cr, are from rougher runs with fewer k-points, on the structure relaxed from parallel spins. With the two compared states relaxed and with the full k-points, this state lies 0.9 meV per Cr below parallel spins. The order that is lowest in the list has no final run to set against this one, so the pattern of the opposed spins is in doubt. The gap depends on the order: in r²SCAN and on the same k-points, another state, with a net moment of 2.0 μB per formula unit, has no gap. The list leaves out further states, from +9.2 up. In the list, the state at 0 is a metal.", "In its magnetic order, a distortion strains the crystal by up to 0.2% and shifts atoms by up to 0.01 Å, which is averaged out in the structure that is given.", "Without a U, the gap in r²SCAN of a compound with moments on an open d shell can be several times too narrow."]}}